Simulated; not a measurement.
{"formula": "PuCoSb", "space_group": "F-43m", "property": "band gap", "method": {"name": "HSE06, without phonons or spin–orbit coupling", "program": "dft", "known_error": "We have no test on such magnets, and in our tests on four magnetic dioxides of actinides HSE06 missed the measured gap by 0.3 eV on average."}, "notes": ["The least direct gap is taken within one spin.", "Spin–orbit coupling, which is left out, splits the 5f bands of plutonium, and may change this gap markedly.", "HSE06 can open a false gap in a magnetic chalcogenide, pnictide or intermetallic compound of V, Cr, Fe, Co or Ni that is really a metal, or make a real gap far too wide: in one of our tests three times the measured one.", "HSE06 with spin–orbit coupling isn't set up here for magnets.", "The remaining notes are on the crystal's structure and ground state.", "r²SCAN puts the magnetic metals Cr, Fe and Co too low in energy beside many of their compounds, so one that has been made can seem unstable, most of all where that element is among its competing phases.", "A partly filled 5f shell has several states in r²SCAN, and a calculation can end in one that is up to 0.1 eV per atom above the lowest, with another gap and another ranking of the magnetic orders.", "The ground state's two gaps alone don't show whether spin–orbit coupling has inverted the bands.", "r²SCAN's large moments can open a gap in a chalcogenide or pnictide of Fe, Co or Ni that is really a metal, as FeSe is, though a real gap may also be over twice as wide.", "r²SCAN can choose the wrong magnetic order, or give one to a crystal that really has none."], "caution": "The crystal's structure or ground state is in some doubt; see the notes after the results.", "values": {"band_gap_eV": 0.58, "gap_type": "indirect", "valence_top_at": "Γ", "conduction_bottom_at": "X", "least_direct_gap_eV": 0.85, "least_direct_gap_at": "Γ", "band_gap_with_spin_orbit_eV": null}, "structure": {"cell": {"a": 6.392}, "sites": [["Pu", "4a", 0, 0, 0], ["Co", "4c", 0.25, 0.25, 0.25], ["Sb", "4b", 0.5, 0.5, 0.5]], "relaxed_in": "r²SCAN", "starting_structure": "a calculated one from the Alexandria database"}, "ground_state": {"method": "r²SCAN", "program": "dft", "energy_above_hull_meV_per_atom": 126, "band_gap_eV": 0.13, "band_gap_with_spin_orbit_eV": 0.05, "magnetic_order": "ferrimagnetic"}, "notes_on_the_results": {"notes": ["Both edges belong to the minority spin.", "The remaining notes are on the crystal's structure and ground state.", "The ground state's moments on plutonium are the spins alone, without the orbital moments that spin–orbit coupling brings. The real moments on plutonium, and their order, may be quite different, or they may vanish."]}, "run_times": {"this_property": ["HSE06 single point with band energies, 3 runs (3 atoms, 5×5×5 k-mesh, spin-polarised): from 22 s (bands at 2 k-points) to 75 s (bands at 4 k-points) on 16 vCPUs, summing to 2.3 min.", "PBEsol+U single point, 2 runs (3 atoms, 4×4×4 k-mesh, spin-polarised): 5 to 7 s each on 4 vCPUs (Intel Xeon).", "PBEsol+U search for the lowest filling of the orbitals (3 atoms, 4×4×4 k-mesh, spin-polarised, light settings): 19 s on 4 vCPUs (Intel Xeon).", "Together these used 39 vCPU-minutes."]}}